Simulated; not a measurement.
{"formula": "Y2Co3Si5", "space_group": "Ibam", "property": "surface energy and work function", "of": {"face": "(0 2 1)", "termination": "Y2Co3Si5, with Y2Co3Si5 at 1.97 Å beneath it as cut"}, "method": {"name": "r²SCAN on a slab", "program": "dft", "known_error": "In our r²SCAN tests on four faces of Fe and Ni, work functions were 0.25 to 1.0 eV too low, and Fe's mean surface energy matched measurement; other magnets' are untested."}, "notes": ["The slab was started in the crystal's magnetic order, and no other was tried at the face.", "The surface stress is rough: in our test on one face of a metal, it went from 0.8 to 1.9 N/m with the mesh and the thickness.", "The moments are sizes, for each element's outermost atoms, however deep those lie. Each is within a sphere whose radius is about 0.4 of its atom's shortest bond, so a change in that bond at the face changes the value by that alone.", "The cut breaks 18.8 Y–Si (2.82 to 3.07 Å), 10.7 Co–Si (2.29 to 2.56 Å), 10.7 Y–Co (2.97 to 3.23 Å), 2.7 Si–Si (2.48 Å) and 1.3 Co–Co (2.77 Å) bonds per nm², for the two new faces together.", "The slab is bare and stoichiometric. A learned potential (PET-OMat) chose its cut and starting positions, from which r²SCAN relaxed it, with its middle held. A reconstruction may have been missed, and no other thickness was tried.", "The remaining notes are on the crystal's structure and ground state.", "r²SCAN can give a metal moments that are too large, or that the real one lacks, and can choose the wrong order."], "structure": {"cell": {"a": 9.453, "b": 11.221, "c": 5.534}, "sites": [["Y", "8j", 0.2344, 0.3666, 0], ["Co", "4a", 0, 0, 0.25], ["Co", "8j", 0.1089, 0.6376, 0], ["Si", "4b", 0.5, 0, 0.25], ["Si", "8g", 0, 0.2284, 0.25], ["Si", "8j", 0.1564, 0.1009, 0]], "relaxed_in": "r²SCAN", "starting_structure": "a calculated one from the Materials Project", "slab": {"atoms": 120, "thickness_A": 11.8, "surface_cell": {"a": 9.45, "b": 15.76, "gamma": 90.0}}}, "values": {"surface_energy_J_per_m2": 1.77, "work_function_eV": 4.19, "tensile_surface_stress_averaged_over_directions_N_per_m": 1.9, "outer_atoms_move_out_from_slab_middle_A": {"Si": 0.08, "Co": -0.21, "Y": -0.04}, "moment_within_spheres_of_topmost_atoms_μB": {"Co": 0.36}, "their_moment_within_spheres_in_the_crystal_μB": {"Co": 0.03}}, "ground_state": {"method": "r²SCAN", "program": "dft", "energy_above_hull_meV_per_atom": 0, "magnetic_order": "ferromagnetic"}, "run_times": {"this_property": ["The learned potential PET-OMat, first guess at the structure, which DFT may not use (20 atoms): 14 s on 4 vCPUs (AMD EPYC).", "The learned potential PET-OMat, screening and relaxations of candidate slabs, 4 runs: from 9 s (at most 96 atoms) to 6.5 min (at most 96 atoms, 12 faces) on 16 vCPUs (AMD EPYC), summing to 11 min.", "r²SCAN relaxation in a fixed cell, 5 runs (spin-polarised, cell with vacuum): from 72 s (40 atoms, 28 k-points, 4 steps) to 13 min (80 atoms, 20 k-points, 6 steps) on 16 vCPUs (AMD EPYC), summing to 30 min.", "r²SCAN single point, 8 runs (spin-polarised): from 82 s (20 atoms, 720 k-points) to 9.6 min (120 atoms, 24 k-points, cell with vacuum) on 16 vCPUs (AMD EPYC), summing to 35 min.", "Together these used 20 vCPU-hours.", "These runs were for 4 cuts of its faces together."]}}